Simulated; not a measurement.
{"formula": "CdZn7Se8", "space_group": "F-43m", "property": "Seebeck coefficient against doping and temperature", "of": {"carriers": "electrons"}, "method": {"name": "Boltzmann equation at a constant relaxation time, on HSE06's bands with spin–orbit coupling, as our own script fitted them to its levels and r²SCAN's", "program": "The DFT code and BoltzTraP2 26.3.1"}, "notes": ["BoltzTraP2 interpolated the bands from 47 k-points that symmetry leaves distinct, and misses further points near the edges by about 1 meV.", "Each mass is that of one parabolic band with as many electrons and the same conductivity or Seebeck coefficient.", "While one sign of carrier conducts, the coefficient depends on how the relaxation time changes with energy, and not on its length. The second set of values has scattering in proportion to the density of states, which in doped crystals missed measurements by more, nearly always falling short, and sometimes had the wrong sign.", "The highest power factor is sought among the dopings of 10¹⁷ to 10²¹ per cm³ that give the coefficient the carriers' own sign, and leave the Fermi level within 0.5 eV of the gap.", "Doping only moves the Fermi level in the static crystal's bands, which is crude at 10²¹ per cm³. Phonon drag and polarons are left out, and whether the crystal can be so doped or so heated isn't calculated.", "The remaining notes are on the crystal's structure and ground state.", "The gap in r²SCAN is typically 20 to 30% too narrow, by our tests."], "caution": "Some of these results are doubtful; see the notes after them.", "values": {"net_doping_per_cm3": [1e+18, 1e+19, 1e+20, 1e+21], "seebeck_coefficient_microvolt_per_K": {"300 K": [-239, -85, -22, null], "600 K": [-328, -149, -44, null], "900 K": [-383, -196, -66, null]}, "seebeck_coefficient_with_scattering_by_density_of_states_microvolt_per_K": {"300 K": [-191, -52, -6, null], "600 K": [-275, -102, -14, null], "900 K": [-326, -142, -23, null]}, "conductivity_over_relaxation_time_1e18_per_ohm_m_s": {"300 K": [0.2, 1.9, 14, null], "600 K": [0.19, 1.8, 14, null], "900 K": [0.18, 1.7, 13, null]}, "fermi_level_above_the_conduction_band_bottom_eV": {"300 K": [0.0, 0.12, 0.47, null], "600 K": [-0.06, 0.1, 0.47, null], "900 K": [-0.15, 0.06, 0.45, null]}, "conductivity_mass_in_electron_masses": {"300 K": [0.14, 0.15, 0.2, null], "600 K": [0.15, 0.16, 0.21, null], "900 K": [0.16, 0.16, 0.21, null]}, "seebeck_mass_in_electron_masses": {"300 K": [0.13, 0.14, 0.16, null], "600 K": [0.14, 0.14, 0.16, null], "900 K": [0.14, 0.14, 0.16, null]}, "highest_power_factor_over_relaxation_time_1e10_W_per_m_K2_s": {"300 K": 1.5, "600 K": 4.0, "900 K": 7.2}, "doping_at_that_power_factor_per_cm3": {"300 K": 4e+18, "600 K": 1e+19, "900 K": 2e+19}, "seebeck_coefficient_at_that_power_factor_microvolt_per_K": {"300 K": -135, "600 K": -134, "900 K": -138}, "gap_of_these_bands_eV": 2.1}, "structure": {"cell": {"a": 11.452}, "sites": [["Cd", "4a", 0, 0, 0], ["Zn", "4b", 0.5, 0.5, 0.5], ["Zn", "24g", 0.0007, 0.25, 0.25], ["Se", "16e", 0.3749, 0.3749, 0.3749], ["Se", "16e", 0.8692, 0.8692, 0.8692]], "relaxed_in": "r²SCAN", "starting_structure": "an ordered model of a disordered alloy, made by putting other elements into a structure from the Materials Project or the Crystallography Open Database and relaxing it with the learned potential PET-OMat"}, "ground_state": {"method": "r²SCAN", "program": "dft", "energy_above_hull_meV_per_atom": 12, "magnetic_order": "none"}, "notes_on_the_results": {"notes": ["The bands are r²SCAN's, corrected by a fit to HSE06's own levels at 33 k-points. Near the edges the fit misses a point that is left out of it by about 1 meV, on average.", "The bands have a gap of 2.10 eV, against a gap of 1.56 eV in r²SCAN with spin–orbit coupling.", "Within 0.3 eV of their bottom, the conduction bands have minima at Γ (one valley).", "A null Seebeck coefficient at one doping is where the Fermi level would lie over 0.5 eV beyond the gap, which wasn't calculated."], "on_the_method": {"known_error": "In our only tests with gaps over 1 eV in r²SCAN, on three oxides and TiCoSb, whose gaps reach 2.2 eV, it fell short of all 14 measured coefficients, typically by a third."}}, "run_times": {"this_property": ["r²SCAN+SOC single point with band energies, 6 runs (16 atoms, 3×3×3 k-mesh): from 12 s (bands at 3 k-points) to 34 s (bands at 32 k-points) on 16 vCPUs (AMD EPYC), summing to 1.9 min.", "r²SCAN+SOC single point with band energies (16 atoms, 3×3×3 k-mesh, bands at 2 k-points): 35 s on 4 vCPUs (AMD EPYC).", "Gaussian-process model of a hybrid's correction to the bands, 3 runs: 1 to 2 s each on 4 vCPUs (AMD EPYC), summing to 4 s.", "HSE06+SOC single point with band energies, 4 runs (16 atoms, 2×2×2 k-mesh, light settings): from 1.7 min (bands at 6 k-points) to 3.3 min (bands at 9 k-points) on 32 vCPUs (AMD EPYC), summing to 9.6 min.", "BoltzTraP2, band interpolation and Boltzmann transport (16 atoms, 20 bands, 47 irreducible k-points): 7 s on 4 vCPUs (AMD EPYC).", "BoltzTraP2, band interpolation and search for valleys (16 atoms, 20 bands, 47 irreducible k-points): 6 s on 4 vCPUs (AMD EPYC).", "Together these used 5.7 vCPU-hours."]}}